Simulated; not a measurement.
{"formula": "CoIr4", "space_group": "I4/m", "property": "surface energy and work function", "of": {"face": "(1 0 0)", "termination": "half a plane of Co, with Ir at 0.61 Å beneath it as cut"}, "method": {"name": "r²SCAN on a slab", "program": "dft", "known_error": "In our r²SCAN tests on four faces of Fe and Ni, work functions were 0.25 to 1.0 eV too low, and Fe's mean surface energy matched measurement; other magnets' are untested."}, "notes": ["The slab was started in the crystal's magnetic order, and no other was tried at the face.", "The surface stress is rough: in our test on one face of a metal, it went from 0.8 to 1.9 N/m with the mesh and the thickness.", "The moments are sizes, for each element's outermost atoms, however deep those lie. Each is within a sphere whose radius is about 0.4 of its atom's shortest bond, so a change in that bond at the face changes the value by that alone.", "The cut leaves half of one plane on each side, and a face that ends in a whole plane can have very different values.", "The cut breaks 35.1 Ir–Ir (2.67 to 2.72 Å) and 26.3 Co–Ir (2.67 to 2.69 Å) bonds per nm², for the two new faces together.", "The slab is bare and stoichiometric. A learned potential (PET-OMat) chose its cut and starting positions, from which r²SCAN relaxed it. A reconstruction may have been missed, and no other thickness was tried.", "The values leave out spin–orbit coupling.", "The remaining notes are on the crystal's structure and ground state.", "r²SCAN puts the magnetic metals Cr, Fe and Co too low in energy beside many of their compounds, so one that has been made can seem unstable, most of all where that element is among its competing phases.", "r²SCAN can give a metal moments that are too large, or that the real one lacks, and can choose the wrong order."], "caution": "The crystal's structure or ground state is in some doubt; see the notes after the results.", "structure": {"cell": {"a": 5.992, "c": 3.801}, "sites": [["Co", "2a", 0, 0, 0], ["Ir", "8h", 0.2015, 0.397, 0]], "relaxed_in": "r²SCAN", "starting_structure": "a calculated one from the Alexandria database", "slab": {"atoms": 80, "thickness_A": 12.0, "surface_cell": {"a": 3.8, "b": 23.97, "gamma": 90.0}}}, "values": {"surface_energy_J_per_m2": 3.07, "work_function_eV": 5.0, "tensile_surface_stress_averaged_over_directions_N_per_m": 2.7, "outer_atoms_move_out_from_slab_middle_A": {"Co": -0.17}, "moment_within_spheres_of_topmost_atoms_μB": {"Co": 2.15}, "their_moment_within_spheres_in_the_crystal_μB": {"Co": 1.97}}, "ground_state": {"method": "r²SCAN", "program": "dft", "energy_above_hull_meV_per_atom": 6, "magnetic_order": "antiferromagnetic", "kind_of_order_is_decided_in_this_method": false}, "notes_on_the_results": {"notes": ["Another cut of this face gives 3.08 J/m², as the mean of its two sides.", "The remaining notes are on the crystal's structure and ground state.", "The magnetic order is undecided, since the lowest states are too close to rank with confidence."]}, "run_times": {"this_property": ["The learned potential PET-OMat, first guess at the structure, which DFT may not use (20 atoms): 19 s on 4 vCPUs (Intel Xeon).", "The learned potential PET-OMat, screening and relaxations of candidate slabs, 3 runs (at most 96 atoms): from 50 s to 76 s (both of those: 1 face) on 16 vCPUs (AMD EPYC), summing to 3.2 min.", "r²SCAN relaxation in a fixed cell, 6 runs (spin-polarised, cell with vacuum): from 87 s (20 atoms, 100 k-points, 5 steps) to 7.5 min (80 atoms, 16 k-points, 5 steps) on 16 vCPUs (AMD EPYC), summing to 34 min.", "r²SCAN single point, 10 runs (spin-polarised): from 94 s (20 atoms, 900 k-points) to 12 min (80 atoms, 36 k-points, cell with vacuum) on 16 vCPUs (AMD EPYC), summing to 58 min.", "Together these used 25 vCPU-hours.", "These runs were for 6 cuts of its faces together."]}}